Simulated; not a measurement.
{"formula": "PbPuRuO6", "space_group": "P-31c", "property": "band gap", "method": {"name": "HSE06, without phonons or spin–orbit coupling", "program": "dft", "known_error": "We have no test on such magnets, and in our tests on four magnetic dioxides of actinides HSE06 missed the measured gap by 0.3 eV on average."}, "notes": ["Spin–orbit coupling, which is left out, may narrow this gap.", "In our tests on 186 insulators with lead, it took 0.3 eV off the gap in the median, and up to 1.4.", "HSE06's band edges were sought on its k-mesh, at points where the ground state's bands lie at or near their edges, and where its own levels pointed to a narrower gap. So a place that symmetry doesn't fix is usually taken from those bands, and is only rough.", "Coordinates of k are in the reciprocal axes of the conventional cell.", "The remaining notes are on the crystal's structure and ground state.", "A partly filled 5f shell has several states in r²SCAN, and a calculation can end in one that is up to 0.1 eV per atom above the lowest, with another gap and another ranking of the magnetic orders.", "r²SCAN puts the filled 5f levels of plutonium too high and the empty ones too low, so the real gap may be much wider than r²SCAN's, as it was by 1.5 to 2 eV in our tests of three dioxides.", "The magnetic orders were compared without spin–orbit coupling, which is strong on Ru, and can change which is lowest.", "r²SCAN can choose the wrong magnetic order, or give one to a crystal that really has none."], "caution": "Some of these results are doubtful; see the notes after them.", "structure": {"cell": {"a": 5.451, "c": 10.496}, "sites": [["Pb", "2b", 0, 0, 0], ["Pu", "2c", "1/3", "2/3", 0.25], ["Ru", "2d", "2/3", "1/3", 0.25], ["O", "12i", 0.023, 0.3819, 0.6456]], "relaxed_in": "r²SCAN", "starting_structure": "a calculated one from the Alexandria database"}, "values": {"band_gap_eV": 1.74, "gap_type": "indirect", "valence_top_at": "Γ", "conduction_bottom_at": "M", "least_direct_gap_eV": 1.91, "least_direct_gap_at": "near k = (0.65, −0.33, 0.01)", "band_gap_with_spin_orbit_eV": null}, "ground_state": {"method": "r²SCAN", "program": "dft", "energy_above_hull_meV_per_atom": 82, "band_gap_eV": 0.87, "band_gap_with_spin_orbit_eV": 0.73, "magnetic_order": "antiferromagnetic"}, "notes_on_the_results": {"notes": ["HSE06's state is the lower of two that were found with the d or f orbitals filled differently, by 71 meV per atom.", "HSE06 with spin–orbit coupling isn't set up here for magnets. The change that the coupling makes in r²SCAN would leave a gap of 1.60 eV, but what it does to this partly filled shell there needn't hold in HSE06.", "The remaining notes are on the crystal's structure and ground state.", "The ground state's moments on plutonium are the spins alone, without the orbital moments that spin–orbit coupling brings. The real moments on plutonium, and their order, may be quite different, or they may vanish.", "A run with spin–orbit coupling can settle in several states, so it was started both afresh and from the saved density of a run without the coupling. The start from the density gives the values with the coupling, since it ended 175 meV per Pu atom below the fresh start, which had a gap of 0.37 eV. These starts can't rule out a still lower state. Each run that read the density was on the DFT code, and its time includes a repeat of the run that saved it."]}, "run_times": {"this_property": ["HSE06 single point with band energies, 2 runs (18 atoms, 32 k-points, bands at 2 k-points, spin-polarised): 2.5 to 6.2 min each on 16 vCPUs (Intel Xeon).", "PBEsol+U single point, 2 runs (18 atoms, 12 k-points, spin-polarised): 22 to 27 s each on 4 vCPUs (Intel Xeon).", "PBEsol+U search for the lowest filling of the orbitals (18 atoms, 12 k-points, spin-polarised, light settings): 1.7 min on 4 vCPUs (Intel Xeon).", "Together these used 2.5 vCPU-hours."]}}